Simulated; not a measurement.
{"series": "dissociative adsorption, as the strain changes (reaction: Ge₂H₆(g) → GeH₃* + GeH₃*; crystal: Ge; face: (001)-2×1; cover of the other sites: none; at whichever two nearby dimer atoms give the lowest path (bare Ge and bare Ge))", "what_changes": "the strain", "about": "These values are gathered from the members' own records, and the series may have further members that aren't given here. A pair of members is compared in the methods that have both. The methods disagree on it if two put it in opposite orders, each by more than any stated margin, and it's otherwise too close to tell if one is within that margin. Signs are counted likewise. A percentage is null where the mean size is within the margin. Agreement between methods doesn't show that they're right.", "quantities": [{"quantity": "the barrier from the lowest earlier minimum on the surface to the saddle, in eV", "methods_and_checks": ["Plane-wave PAW DFT on slabs in the DFT code, with no zero-point terms. A learned potential proposed the structures, r²SCAN+rVV10 converged them, and any other method is a single point on those. This sort of step missed our check against measurements. Against 3 measured activation energies of hydrides' and HCl's sticking on Si(001) and Ge(001), with zero-point terms added and the lowest of our mechanisms for each, r²SCAN+rVV10 was off by 0.33 eV on average (98% of their mean size), and too low in each. On the same structures the error was 0.26 eV (77%) in HSE06-D3(BJ), 0.21 eV (62%) in rev-vdW-DF2, 0.19 eV (57%) in RPBE. An apparent activation energy of sticking is only a rough measure of the saddle's energy from the gas. RPBE has no dispersion term, so can put a state that dispersion binds, as it does a large adsorbed molecule, far too high. The methods' agreement is therefore also counted without it."], "members": [{"member": "strained by −3.0% in its plane", "r²SCAN+rVV10": 0.62, "HSE06-D3(BJ)": 0.61, "rev-vdW-DF2": 0.65, "RPBE": 0.83}, {"member": "strained by −1.5% in its plane", "note": "Its own record lists a doubt.", "r²SCAN+rVV10": 0.55, "HSE06-D3(BJ)": 0.53, "rev-vdW-DF2": 0.61, "RPBE": 0.86}, {"member": "none", "r²SCAN+rVV10": 0.57, "HSE06-D3(BJ)": 0.56, "rev-vdW-DF2": 0.6, "RPBE": 0.76}, {"member": "strained by +1.5% in its plane", "note": "Its value was withheld."}], "agreement": {"margin": 0.03, "all methods but RPBE": {"on_each_member's_sign": {"agree": 3, "disagree": 0}, "on_each_pair's_order": {"agree": 2, "disagree": 0, "too_close_to_tell": 1}}, "all methods": {"on_each_member's_sign": {"agree": 3, "disagree": 0}, "on_each_pair's_order": {"agree": 1, "disagree": 0, "too_close_to_tell": 2}}, "HSE06-D3(BJ) against r²SCAN+rVV10": {"on_each_member's_sign": {"agree": 3, "disagree": 0}, "on_each_pair's_order": {"agree": 2, "disagree": 0, "too_close_to_tell": 1}, "mean_difference": -0.0133, "mean_absolute_difference_as_percent_of_the_mean_size": 2.3, "mean_absolute_difference_in_changes_between_members_as_percent_of_their_mean_size": 14.3}, "rev-vdW-DF2 against r²SCAN+rVV10": {"on_each_member's_sign": {"agree": 3, "disagree": 0}, "on_each_pair's_order": {"agree": 2, "disagree": 0, "too_close_to_tell": 1}, "mean_difference": 0.04, "mean_absolute_difference_as_percent_of_the_mean_size": 6.9, "mean_absolute_difference_in_changes_between_members_as_percent_of_their_mean_size": 42.9}, "RPBE against r²SCAN+rVV10": {"on_each_member's_sign": {"agree": 3, "disagree": 0}, "on_each_pair's_order": {"agree": 1, "disagree": 0, "too_close_to_tell": 2}, "mean_difference": 0.237, "mean_absolute_difference_as_percent_of_the_mean_size": 40.8, "mean_absolute_difference_in_changes_between_members_as_percent_of_their_mean_size": 171.4}}}, {"quantity": "the largest rise on the whole way from the reactants to the products, any desorption included, in eV", "methods_and_checks": ["Plane-wave PAW DFT on slabs in the DFT code, with no zero-point terms. A learned potential proposed the structures, r²SCAN+rVV10 converged them, and any other method is a single point on those. This sort of step missed our check against measurements. Against 3 measured activation energies of hydrides' and HCl's sticking on Si(001) and Ge(001), with zero-point terms added and the lowest of our mechanisms for each, r²SCAN+rVV10 was off by 0.33 eV on average (98% of their mean size), and too low in each. On the same structures the error was 0.26 eV (77%) in HSE06-D3(BJ), 0.21 eV (62%) in rev-vdW-DF2, 0.19 eV (57%) in RPBE. An apparent activation energy of sticking is only a rough measure of the saddle's energy from the gas. RPBE has no dispersion term, so can put a state that dispersion binds, as it does a large adsorbed molecule, far too high. The methods' agreement is therefore also counted without it."], "members": [{"member": "strained by −3.0% in its plane", "r²SCAN+rVV10": 0.62, "HSE06-D3(BJ)": 0.61, "rev-vdW-DF2": 0.65, "RPBE": 1.04}, {"member": "strained by −1.5% in its plane", "note": "Its own record lists a doubt.", "r²SCAN+rVV10": 0.55, "HSE06-D3(BJ)": 0.53, "rev-vdW-DF2": 0.61, "RPBE": 1.0}, {"member": "none", "r²SCAN+rVV10": 0.57, "HSE06-D3(BJ)": 0.56, "rev-vdW-DF2": 0.6, "RPBE": 0.97}, {"member": "strained by +1.5% in its plane", "note": "Its value was withheld."}], "agreement": {"margin": 0.03, "all methods but RPBE": {"on_each_member's_sign": {"agree": 3, "disagree": 0}, "on_each_pair's_order": {"agree": 2, "disagree": 0, "too_close_to_tell": 1}}, "all methods": {"on_each_member's_sign": {"agree": 3, "disagree": 0}, "on_each_pair's_order": {"agree": 2, "disagree": 0, "too_close_to_tell": 1}}, "HSE06-D3(BJ) against r²SCAN+rVV10": {"on_each_member's_sign": {"agree": 3, "disagree": 0}, "on_each_pair's_order": {"agree": 2, "disagree": 0, "too_close_to_tell": 1}, "mean_difference": -0.0133, "mean_absolute_difference_as_percent_of_the_mean_size": 2.3, "mean_absolute_difference_in_changes_between_members_as_percent_of_their_mean_size": 14.3}, "rev-vdW-DF2 against r²SCAN+rVV10": {"on_each_member's_sign": {"agree": 3, "disagree": 0}, "on_each_pair's_order": {"agree": 2, "disagree": 0, "too_close_to_tell": 1}, "mean_difference": 0.04, "mean_absolute_difference_as_percent_of_the_mean_size": 6.9, "mean_absolute_difference_in_changes_between_members_as_percent_of_their_mean_size": 42.9}, "RPBE against r²SCAN+rVV10": {"on_each_member's_sign": {"agree": 3, "disagree": 0}, "on_each_pair's_order": {"agree": 2, "disagree": 0, "too_close_to_tell": 1}, "mean_difference": 0.423, "mean_absolute_difference_as_percent_of_the_mean_size": 73.0, "mean_absolute_difference_in_changes_between_members_as_percent_of_their_mean_size": 71.4}}}, {"quantity": "the saddle's energy from the gas, in eV", "methods_and_checks": ["Plane-wave PAW DFT on slabs in the DFT code, with no zero-point terms. A learned potential proposed the structures, r²SCAN+rVV10 converged them, and any other method is a single point on those. This sort of step missed our check against measurements. Against 3 measured activation energies of hydrides' and HCl's sticking on Si(001) and Ge(001), with zero-point terms added and the lowest of our mechanisms for each, r²SCAN+rVV10 was off by 0.33 eV on average (98% of their mean size), and too low in each. On the same structures the error was 0.26 eV (77%) in HSE06-D3(BJ), 0.21 eV (62%) in rev-vdW-DF2, 0.19 eV (57%) in RPBE. An apparent activation energy of sticking is only a rough measure of the saddle's energy from the gas. RPBE has no dispersion term, so can put a state that dispersion binds, as it does a large adsorbed molecule, far too high. The methods' agreement is therefore also counted without it."], "members": [{"member": "strained by −3.0% in its plane", "r²SCAN+rVV10": 0.01, "HSE06-D3(BJ)": -0.19, "rev-vdW-DF2": 0.16, "RPBE": 1.04}, {"member": "strained by −1.5% in its plane", "note": "Its own record lists a doubt.", "r²SCAN+rVV10": -0.02, "HSE06-D3(BJ)": -0.21, "rev-vdW-DF2": 0.13, "RPBE": 1.0}, {"member": "none", "r²SCAN+rVV10": -0.04, "HSE06-D3(BJ)": -0.23, "rev-vdW-DF2": 0.1, "RPBE": 0.97}, {"member": "strained by +1.5% in its plane", "note": "Its value was withheld."}], "agreement": {"margin": 0.03, "all methods but RPBE": {"on_each_member's_sign": {"agree": 0, "disagree": 3}, "on_each_pair's_order": {"agree": 1, "disagree": 0, "too_close_to_tell": 2}}, "all methods": {"on_each_member's_sign": {"agree": 0, "disagree": 3}, "on_each_pair's_order": {"agree": 1, "disagree": 0, "too_close_to_tell": 2}}, "HSE06-D3(BJ) against r²SCAN+rVV10": {"on_each_member's_sign": {"agree": 1, "disagree": 0, "too_close_to_tell": 2}, "on_each_pair's_order": {"agree": 1, "disagree": 0, "too_close_to_tell": 2}, "mean_difference": -0.193, "mean_absolute_difference_as_percent_of_the_mean_size": null, "mean_absolute_difference_in_changes_between_members_as_percent_of_their_mean_size": 20.0}, "rev-vdW-DF2 against r²SCAN+rVV10": {"on_each_member's_sign": {"agree": 0, "disagree": 1, "too_close_to_tell": 2}, "on_each_pair's_order": {"agree": 1, "disagree": 0, "too_close_to_tell": 2}, "mean_difference": 0.147, "mean_absolute_difference_as_percent_of_the_mean_size": null, "mean_absolute_difference_in_changes_between_members_as_percent_of_their_mean_size": 20.0}, "RPBE against r²SCAN+rVV10": {"on_each_member's_sign": {"agree": 0, "disagree": 1, "too_close_to_tell": 2}, "on_each_pair's_order": {"agree": 1, "disagree": 0, "too_close_to_tell": 2}, "mean_difference": 1.02, "mean_absolute_difference_as_percent_of_the_mean_size": null, "mean_absolute_difference_in_changes_between_members_as_percent_of_their_mean_size": 40.0}}}, {"quantity": "the adsorption energy, in eV", "methods_and_checks": ["Plane-wave PAW DFT on slabs in the DFT code, with no zero-point terms. A learned potential proposed the structures, r²SCAN+rVV10 converged them, and any other method is a single point on those. This sort of step missed our check against measurements. Against 3 measured activation energies of hydrides' and HCl's sticking on Si(001) and Ge(001), with zero-point terms added and the lowest of our mechanisms for each, r²SCAN+rVV10 was off by 0.33 eV on average (98% of their mean size), and too low in each. On the same structures the error was 0.26 eV (77%) in HSE06-D3(BJ), 0.21 eV (62%) in rev-vdW-DF2, 0.19 eV (57%) in RPBE. An apparent activation energy of sticking is only a rough measure of the saddle's energy from the gas. RPBE has no dispersion term, so can put a state that dispersion binds, as it does a large adsorbed molecule, far too high. The methods' agreement is therefore also counted without it."], "members": [{"member": "strained by −3.0% in its plane", "r²SCAN+rVV10": -0.61, "HSE06-D3(BJ)": -0.8, "rev-vdW-DF2": -0.49, "RPBE": 0.21}, {"member": "strained by −1.5% in its plane", "note": "Its own record lists a doubt.", "r²SCAN+rVV10": -0.57, "HSE06-D3(BJ)": -0.74, "rev-vdW-DF2": -0.49, "RPBE": 0.14}, {"member": "none", "r²SCAN+rVV10": -0.61, "HSE06-D3(BJ)": -0.79, "rev-vdW-DF2": -0.5, "RPBE": 0.21}, {"member": "strained by +1.5% in its plane", "note": "Its own record lists a doubt.", "r²SCAN+rVV10": -0.62, "HSE06-D3(BJ)": -0.79, "rev-vdW-DF2": -0.51, "RPBE": 0.2}], "agreement": {"margin": 0.03, "all methods but RPBE": {"on_each_member's_sign": {"agree": 4, "disagree": 0}, "on_each_pair's_order": {"agree": 0, "disagree": 0, "too_close_to_tell": 6}}, "all methods": {"on_each_member's_sign": {"agree": 0, "disagree": 4}, "on_each_pair's_order": {"agree": 0, "disagree": 3, "too_close_to_tell": 3}}, "HSE06-D3(BJ) against r²SCAN+rVV10": {"on_each_member's_sign": {"agree": 4, "disagree": 0}, "on_each_pair's_order": {"agree": 3, "disagree": 0, "too_close_to_tell": 3}, "mean_difference": -0.178, "mean_absolute_difference_as_percent_of_the_mean_size": 29.5, "mean_absolute_difference_in_changes_between_members_as_percent_of_their_mean_size": null}, "rev-vdW-DF2 against r²SCAN+rVV10": {"on_each_member's_sign": {"agree": 4, "disagree": 0}, "on_each_pair's_order": {"agree": 0, "disagree": 0, "too_close_to_tell": 6}, "mean_difference": 0.105, "mean_absolute_difference_as_percent_of_the_mean_size": 17.4, "mean_absolute_difference_in_changes_between_members_as_percent_of_their_mean_size": null}, "RPBE against r²SCAN+rVV10": {"on_each_member's_sign": {"agree": 0, "disagree": 4}, "on_each_pair's_order": {"agree": 0, "disagree": 3, "too_close_to_tell": 3}, "mean_difference": 0.792, "mean_absolute_difference_as_percent_of_the_mean_size": 131.5, "mean_absolute_difference_in_changes_between_members_as_percent_of_their_mean_size": null}}}, {"quantity": "the reaction energy, in eV", "methods_and_checks": ["Plane-wave PAW DFT on slabs in the DFT code, with no zero-point terms. A learned potential proposed the structures, r²SCAN+rVV10 converged them, and any other method is a single point on those. This sort of step missed our check against measurements. Against 3 measured activation energies of hydrides' and HCl's sticking on Si(001) and Ge(001), with zero-point terms added and the lowest of our mechanisms for each, r²SCAN+rVV10 was off by 0.33 eV on average (98% of their mean size), and too low in each. On the same structures the error was 0.26 eV (77%) in HSE06-D3(BJ), 0.21 eV (62%) in rev-vdW-DF2, 0.19 eV (57%) in RPBE. An apparent activation energy of sticking is only a rough measure of the saddle's energy from the gas. RPBE has no dispersion term, so can put a state that dispersion binds, as it does a large adsorbed molecule, far too high. The methods' agreement is therefore also counted without it."], "members": [{"member": "strained by −3.0% in its plane", "r²SCAN+rVV10": -1.95, "HSE06-D3(BJ)": -2.14, "rev-vdW-DF2": -1.58, "RPBE": -0.97}, {"member": "strained by −1.5% in its plane", "note": "Its own record lists a doubt.", "r²SCAN+rVV10": -1.96, "HSE06-D3(BJ)": -2.15, "rev-vdW-DF2": -1.6, "RPBE": -1.01}, {"member": "none", "r²SCAN+rVV10": -1.97, "HSE06-D3(BJ)": -2.14, "rev-vdW-DF2": -1.61, "RPBE": -1.05}, {"member": "strained by +1.5% in its plane", "note": "Its own record lists a doubt.", "r²SCAN+rVV10": -1.98, "HSE06-D3(BJ)": -2.14, "rev-vdW-DF2": -1.62, "RPBE": -1.07}], "agreement": {"margin": 0.03, "all methods but RPBE": {"on_each_member's_sign": {"agree": 4, "disagree": 0}, "on_each_pair's_order": {"agree": 0, "disagree": 0, "too_close_to_tell": 6}}, "all methods": {"on_each_member's_sign": {"agree": 4, "disagree": 0}, "on_each_pair's_order": {"agree": 0, "disagree": 0, "too_close_to_tell": 6}}, "HSE06-D3(BJ) against r²SCAN+rVV10": {"on_each_member's_sign": {"agree": 4, "disagree": 0}, "on_each_pair's_order": {"agree": 0, "disagree": 0, "too_close_to_tell": 6}, "mean_difference": -0.178, "mean_absolute_difference_as_percent_of_the_mean_size": 9.0, "mean_absolute_difference_in_changes_between_members_as_percent_of_their_mean_size": null}, "rev-vdW-DF2 against r²SCAN+rVV10": {"on_each_member's_sign": {"agree": 4, "disagree": 0}, "on_each_pair's_order": {"agree": 0, "disagree": 0, "too_close_to_tell": 6}, "mean_difference": 0.362, "mean_absolute_difference_as_percent_of_the_mean_size": 18.4, "mean_absolute_difference_in_changes_between_members_as_percent_of_their_mean_size": null}, "RPBE against r²SCAN+rVV10": {"on_each_member's_sign": {"agree": 4, "disagree": 0}, "on_each_pair's_order": {"agree": 0, "disagree": 0, "too_close_to_tell": 6}, "mean_difference": 0.94, "mean_absolute_difference_as_percent_of_the_mean_size": 47.8, "mean_absolute_difference_in_changes_between_members_as_percent_of_their_mean_size": null}}}]}